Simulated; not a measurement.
{"material": "I4/m Ta₄N₅(100) on P2₁/m Ir₄Si₅(001)", "family": "joints between two conductors", "design": {"substrate": "Ir4Si5", "film": "Ta4N5", "fit": 1}, "method": "One abrupt interface between two stoichiometric slabs in vacuum, at 0 K, with the film strained to the substrate. Indices are on the axes of each space group's standard setting. Each crystal was relaxed beforehand in r²SCAN+rVV10 in VASP. The learned potential PET-MAD ranked its faces and endings, and with D3 chose the arrangement, and but for magnetic metals and some other magnets set the film's thinning and inner displacements and each slab's far face, which DFT holds as they are. r²SCAN+rVV10 in our DFT code (PAW, 480 eV, dipole correction) relaxed up to 6 Å on each side of the interface, and the same atoms of each slab alone, for up to three pairs of endings. The values are those of the pair with the highest work of separation less the cost of its two cuts, which is the potential's less what the bare slabs gain in DFT.", "check_against_measurements": {"summary": "The works were compared with published values for 30 pairs. The 6 pairs of solid elements, whose values rest on estimated surface energies, were 0.27 J/m² off (root mean square), but the 24 of a metal on a carbide, nitride or boride, mostly measured as liquid drops and then raised by 28% (the median by which the solid metals' calculated surface energies exceed their liquids' measured surface tensions), were 1.3 J/m² too high on average, and their differences hardly beat predicting none (1.15 against 1.26 J/m²). The work functions of 41 faces, nearly all of elements, were 0.31 eV off, and 0.11 eV too low on average. Works between other compounds, and the distance, are unchecked. About a fifth of the library was added after this comparison: most of its magnets, ordered alloys and semimetals, every crystal of over 24 atoms, and those with Pr, Nd or a noble gas.", "properties": {"work of separation": {"bar": "missed, with an error in a change of 1.18 J/m², against a bar of 0.45 and 1.44 for predicting no change", "least_change_taken_as_resolved": "1.45 J/m²"}, "contact potential": {"bar": "missed, with an error in a change of 0.41 eV, against a bar of 0.30 and 0.82 for predicting no change", "least_change_taken_as_resolved": "0.45 eV"}}}, "warnings": ["Nothing tests how far the two crystals would react in time, or whether this interface could be grown. Other faces, endings or oxygen contents can give very different values."], "caution": "Some of these results are doubtful; see the notes after them.", "substrate": {"formula": "Ir4Si5", "space_group": "P2_1/m", "lattice_lengths_A": [5.893, 3.611, 12.346], "face": "(001)", "cells_in_the_ending": 1, "outer_planes_before_relaxing": "Si, Ir at 0.3 Å, Ir at 1.5 Å, Si at 1.9 Å", "on_the_relaxed_bare_face": "each element's outermost atom lies at a depth of 0.0 Å for Si and 0.5 Å for Ir", "bare_work_function_eV": 4.87}, "film": {"formula": "Ta4N5", "space_group": "I4/m", "lattice_lengths_A": [6.849, 6.849, 4.263], "face": "(100)", "cells_in_the_ending": 1, "outer_planes_before_relaxing": "TaN, TaN at 0.8 Å, TaN at 1.4 Å, TaN at 2.1 Å", "on_the_relaxed_bare_face": "each element's outermost atom lies at a depth of 0.0 Å for N and 0.3 Å for Ta", "note": "The lattice lengths are the unstrained crystal's, and the bare levels the strained film's.", "bare_work_function_eV": 3.55}, "fit": "3 cells of Ta₄N₅(100) on 4 of Ir₄Si₅(001), with [010] along [1-10], in 85.1 Å² and 180 atoms; the film is strained by +2.0% and −4.7% in the plane and +1.3% along its normal", "values": {"work_of_separation_J_per_m2": 2.63, "shortest_distance_across_A": 2.21, "contact_potential_eV": -1.31}, "standard_errors": {"work_of_separation_J_per_m2": 0.05, "contact_potential_eV": 0.26, "shortest_distance_across_A": 0.23}, "definitions": {"work_of_separation_J_per_m2": "The energy to part the interface into two relaxed slabs, with the film still strained.", "shortest_distance_across_A": "The shortest distance between an atom of the substrate and one of the film.", "contact_potential_eV": "The film's work function less the substrate's, on the bare faces that join.", "standard_errors": "Rough allowances for tied endings, a field in a slab, charge in r²SCAN's bands or a semimetal's gap on the k-mesh. They aren't statistical, and leave out the method's own error."}, "search": ["the learned potential PET-MAD, with D3's dispersion, relaxed 96 placings of 6 pairs of endings, and has a work of separation of 2.53 J/m² for this one", "Ir₄Si₅ ends, before relaxing and in one cell of its face, in Si, Ir at 0.3 Å, Ir at 1.5 Å, Si at 1.9 Å", "Ta₄N₅ ends, before relaxing and in one cell of its face, in TaN, TaN at 0.8 Å, TaN at 1.4 Å, TaN at 2.1 Å"], "other_endings": ["in the same DFT with Ir₄Si₅ ending in Si, Si at 1.0 Å, Ir₂ at 1.6 Å, Si at 2.7 Å, which ranks 0.08 J/m² behind: contact potential −0.80 eV and work of separation 2.54 J/m², with a bare work function of 4.35 eV for Ir₄Si₅ and N–Si nearest across (its joined cell's furthest atom, of Si, moved 1.07 Å)", "in the same DFT with Ir₄Si₅ ending in Ir, Si at 0.3 Å, Si at 1.1 Å, Si at 2.1 Å, which ranks 0.22 J/m² behind: contact potential −1.51 eV and work of separation 2.57 J/m², with a bare work function of 5.06 eV for Ir₄Si₅ and N–Ir nearest across (its joined cell's furthest atom, of Ta, moved 0.62 Å)", "another pair of endings ties with the first, in this ranking or in the potential's alone, so its values could have come first"], "bonding": "shortest distance across 2.21 Å (N–Ir, the film's atom first); contacts within 1.17 times their covalent radii and 0.7 Å of both atoms' shortest: N–Ir 3.5 per nm² at 2.21–2.37 Å, Ta–Si 10.6 per nm² at 2.46–3.02 Å, Ta–Ir 8.2 per nm² at 2.57–3.48 Å", "structure": {"cell_A": [[3.611, 5.893, 0.0], [-10.834, 5.893, 0.0], [0.0, 0.0, 40.32]], "symbols": "Si Si Ir Ir Si Si Ir Ir Si Si Ir Ir Si Si Si Ir Ir Si Si Si Ir Ir Si Si Ir Ir Si Si Ir Ir Si Si Si Ir Ir Si Si Si Ir Ir Si Si Ir Ir Si Si Ir Ir Si Si Si Ir Ir Si Si Si Ir Ir Si Si Ir Ir Si Si Ir Ir Si Si Si Ir Ir Si N N Ta N Ta Ta N Ta N N N Ta N Ta Ta N Ta N N N Ta N Ta Ta N Ta N N N Ta N Ta Ta N Ta N N N Ta N Ta Ta N Ta N N N Ta N Ta Ta N Ta N N N Ta N Ta Ta N Ta N N N Ta N Ta Ta N Ta N N N Ta N Ta Ta N Ta N N N Ta N Ta Ta N Ta N N N Ta N Ta Ta N Ta N N N Ta N Ta Ta N Ta N", "substrate_atoms": 72, "positions_from_the_learned_potential_A": [[-6.32, 10.13, 7.27], [-4.52, 7.29, 8.15], [-6.32, 6.01, 8.8], [-4.51, 9.57, 8.74], [-6.32, 8.3, 9.82], [-8.13, 5.31, 10.61], [-6.32, 6.59, 11.54], [-4.51, 8.95, 11.52], [-6.32, 10.23, 12.43], [-4.51, 7.21, 13.19], [-6.24, 5.93, 14.3], [-4.5, 9.52, 14.28], [-6.27, 8.19, 14.9], [-8.06, 5.49, 15.79], [-4.5, 8.84, 16.76], [-6.29, 7.28, 17.05], [-7.51, 4.96, 17.96], [-9.6, 5.43, 18.68], [-6.32, 4.24, 7.27], [-0.9, 7.29, 8.15], [-2.71, 6.01, 8.8], [-4.51, 3.68, 8.74], [-2.71, 8.3, 9.82], [-4.51, 5.31, 10.61], [-2.71, 6.59, 11.54], [-4.51, 3.05, 11.52], [-6.32, 4.34, 12.43], [-0.9, 7.21, 13.19], [-2.78, 5.92, 14.3], [-4.56, 3.56, 14.35], [-2.77, 8.16, 14.93], [-4.53, 5.38, 16.03], [-4.5, 2.72, 16.66], [-2.81, 7.09, 17.06], [-4.24, 4.52, 18.28], [-2.55, 9.04, 18.53], [0.9, 4.24, 7.27], [-8.13, 7.29, 8.15], [-9.93, 6.01, 8.8], [-8.13, 9.57, 8.74], [0.9, 2.4, 9.82], [2.71, 5.31, 10.61], [-9.93, 6.59, 11.54], [-8.13, 8.95, 11.52], [0.9, 4.34, 12.43], [-8.13, 7.21, 13.19], [-9.93, 5.94, 14.29], [-8.08, 9.49, 14.29], [0.91, 2.33, 14.85], [2.7, 5.47, 15.82], [-8.03, 8.82, 16.67], [-9.93, 7.26, 17.02], [2.65, 4.9, 18.05], [0.74, 3.4, 18.11], [-2.71, 4.24, 7.27], [-0.9, 1.4, 8.15], [0.9, 6.01, 8.8], [-0.9, 3.68, 8.74], [-2.71, 2.4, 9.82], [-0.9, 5.31, 10.61], [0.9, 6.59, 11.54], [-0.9, 3.05, 11.52], [-2.71, 4.34, 12.43], [-0.9, 1.32, 13.19], [0.88, 5.86, 14.25], [-0.97, 3.56, 14.27], [-2.77, 2.21, 14.85], [-0.96, 5.44, 15.8], [-1.05, 2.81, 16.54], [0.86, 6.98, 16.95], [-1.27, 4.74, 18.01], [-2.6, 2.73, 18.56], [-5.28, 3.13, 33.05], [-6.1, 5.81, 32.38], [-4.38, 4.67, 32.25], [-3.31, 6.51, 32.02], [-5.14, 7.42, 31.45], [-2.25, 8.21, 31.51], [-4.04, 9.21, 30.93], [-6.51, 5.16, 30.29], [-4.82, 3.99, 30.37], [-5.47, 6.86, 29.62], [-2.55, 7.69, 28.97], [-4.43, 8.54, 28.86], [-6.97, 4.43, 28.21], [-5.12, 3.51, 28.14], [-5.87, 6.23, 27.68], [-4.02, 5.31, 27.45], [-2.9, 7.16, 26.88], [-4.81, 7.95, 26.8], [-1.88, 8.8, 26.16], [-6.17, 5.73, 25.52], [-4.48, 4.55, 25.43], [-3.35, 6.41, 24.85], [-5.12, 7.45, 24.62], [-2.26, 8.19, 24.2], [-4.01, 9.25, 24.07], [-6.53, 5.17, 23.43], [-4.85, 3.99, 23.28], [-5.52, 6.83, 22.68], [-2.59, 7.67, 21.91], [-4.5, 8.51, 22.01], [-6.96, 4.43, 21.41], [-5.15, 3.5, 21.01], [-5.89, 6.26, 20.79], [-4.09, 5.24, 20.49], [-3.03, 6.9, 19.95], [-4.9, 7.99, 20.02], [-8.9, 5.1, 33.05], [1.12, 1.88, 32.38], [-7.99, 6.63, 32.25], [-6.92, 8.47, 32.02], [2.09, 3.49, 31.45], [-5.86, 10.17, 31.51], [3.19, 5.28, 30.93], [0.71, 1.23, 30.29], [-8.43, 5.95, 30.37], [1.75, 2.93, 29.62], [-6.16, 9.66, 28.97], [2.79, 4.61, 28.86], [0.26, 0.5, 28.21], [-8.73, 5.48, 28.14], [1.36, 2.3, 27.68], [-7.63, 7.27, 27.45], [-6.51, 9.13, 26.88], [2.41, 4.02, 26.8], [-5.49, 10.77, 26.16], [1.05, 1.81, 25.52], [-8.09, 6.52, 25.43], [-6.95, 8.38, 24.85], [2.12, 3.52, 24.64], [-5.85, 10.18, 24.21], [3.23, 5.33, 24.05], [0.75, 1.28, 23.41], [-8.41, 6.01, 23.32], [-9.03, 8.78, 22.68], [-6.09, 9.74, 22.08], [-8.0, 10.43, 22.02], [0.28, 0.54, 21.37], [-8.69, 5.52, 21.1], [1.4, 2.33, 20.74], [-7.65, 7.23, 20.41], [-6.64, 8.63, 19.33], [-8.21, 9.9, 20.07], [-1.67, 1.17, 33.05], [-2.49, 3.84, 32.38], [-0.77, 2.71, 32.25], [0.3, 4.54, 32.02], [-1.53, 5.46, 31.45], [1.36, 6.24, 31.51], [-0.43, 7.24, 30.93], [-2.9, 3.2, 30.29], [-1.21, 2.02, 30.37], [-1.86, 4.9, 29.62], [1.06, 5.73, 28.97], [-0.82, 6.57, 28.86], [-3.36, 2.47, 28.21], [-1.51, 1.55, 28.14], [-2.26, 4.26, 27.68], [-0.41, 3.34, 27.45], [0.72, 5.2, 26.88], [-1.2, 5.99, 26.8], [1.73, 6.84, 26.16], [-2.56, 3.77, 25.52], [-0.86, 2.59, 25.43], [0.26, 4.44, 24.84], [-1.51, 5.48, 24.62], [1.35, 6.2, 24.19], [-0.41, 7.27, 24.0], [-2.93, 3.27, 23.43], [-1.22, 2.05, 23.35], [-1.95, 4.88, 22.66], [1.08, 5.71, 22.02], [-0.88, 6.51, 22.01], [-3.39, 2.49, 21.45], [-1.44, 1.66, 21.32], [-2.25, 4.21, 20.67], [-0.39, 3.35, 20.88], [0.59, 4.97, 20.07], [-1.19, 5.98, 19.89]], "relaxed_positions_A": [[-6.32, 10.13, 7.27], [-4.52, 7.29, 8.15], [-6.32, 6.01, 8.8], [-4.51, 9.57, 8.74], [-6.32, 8.3, 9.82], [-8.13, 5.31, 10.61], [-6.32, 6.59, 11.54], [-4.51, 8.95, 11.52], [-6.32, 10.23, 12.43], [-4.51, 7.21, 13.19], [-6.22, 5.91, 14.33], [-4.51, 9.48, 14.33], [-6.29, 8.16, 14.93], [-8.08, 5.49, 15.79], [-4.53, 8.77, 16.79], [-6.41, 7.28, 17.11], [-7.4, 4.9, 17.93], [-9.52, 5.35, 18.66], [-6.32, 4.24, 7.27], [-0.9, 7.29, 8.15], [-2.71, 6.01, 8.8], [-4.51, 3.68, 8.74], [-2.71, 8.3, 9.82], [-4.51, 5.31, 10.61], [-2.71, 6.59, 11.54], [-4.51, 3.05, 11.52], [-6.32, 4.34, 12.43], [-0.9, 7.21, 13.19], [-2.79, 5.89, 14.31], [-4.57, 3.54, 14.37], [-2.77, 8.13, 14.96], [-4.52, 5.35, 16.03], [-4.49, 2.7, 16.67], [-2.78, 7.0, 17.09], [-4.28, 4.51, 18.36], [-2.54, 8.92, 18.51], [0.9, 4.24, 7.27], [-8.13, 7.29, 8.15], [-9.93, 6.01, 8.8], [-8.13, 9.57, 8.74], [0.9, 2.4, 9.82], [2.71, 5.31, 10.61], [-9.93, 6.59, 11.54], [-8.13, 8.95, 11.52], [0.9, 4.34, 12.43], [-8.13, 7.21, 13.19], [-9.94, 5.93, 14.3], [-8.08, 9.48, 14.3], [0.93, 2.31, 14.87], [2.71, 5.48, 15.85], [-8.05, 8.88, 16.66], [-9.86, 7.26, 17.04], [2.66, 4.92, 18.07], [0.73, 3.37, 18.14], [-2.71, 4.24, 7.27], [-0.9, 1.4, 8.15], [0.9, 6.01, 8.8], [-0.9, 3.68, 8.74], [-2.71, 2.4, 9.82], [-0.9, 5.31, 10.61], [0.9, 6.59, 11.54], [-0.9, 3.05, 11.52], [-2.71, 4.34, 12.43], [-0.9, 1.32, 13.19], [0.91, 5.87, 14.24], [-0.94, 3.55, 14.3], [-2.76, 2.22, 14.84], [-0.94, 5.43, 15.81], [-1.03, 2.74, 16.58], [0.85, 6.97, 16.92], [-1.33, 4.64, 18.0], [-2.59, 2.64, 18.61], [-5.33, 3.12, 33.05], [-6.15, 5.8, 32.38], [-4.42, 4.66, 32.25], [-3.35, 6.5, 32.02], [-5.18, 7.41, 31.46], [-2.29, 8.2, 31.51], [-4.08, 9.2, 30.93], [-6.56, 5.15, 30.29], [-4.86, 3.98, 30.38], [-5.52, 6.85, 29.62], [-2.59, 7.68, 28.97], [-4.48, 8.53, 28.87], [-7.01, 4.42, 28.22], [-5.17, 3.5, 28.14], [-5.91, 6.22, 27.69], [-4.07, 5.3, 27.46], [-2.94, 7.15, 26.89], [-4.86, 7.94, 26.8], [-1.92, 8.79, 26.16], [-6.21, 5.72, 25.52], [-4.52, 4.54, 25.43], [-3.41, 6.38, 24.84], [-5.15, 7.44, 24.63], [-2.31, 8.15, 24.16], [-4.06, 9.26, 24.08], [-6.59, 5.16, 23.44], [-4.92, 3.98, 23.29], [-5.54, 6.83, 22.69], [-2.63, 7.65, 21.92], [-4.51, 8.52, 22.0], [-7.0, 4.41, 21.36], [-5.19, 3.5, 20.98], [-5.95, 6.26, 20.79], [-4.14, 5.2, 20.48], [-3.05, 6.85, 19.96], [-4.94, 7.99, 20.04], [-8.94, 5.09, 33.05], [1.08, 1.87, 32.38], [-8.03, 6.62, 32.25], [-6.97, 8.46, 32.02], [2.04, 3.48, 31.46], [-5.9, 10.16, 31.51], [3.14, 5.27, 30.93], [0.67, 1.22, 30.29], [-8.47, 5.94, 30.38], [1.71, 2.92, 29.62], [-6.21, 9.65, 28.97], [2.75, 4.6, 28.87], [0.21, 0.49, 28.22], [-8.78, 5.47, 28.14], [1.31, 2.29, 27.69], [-7.68, 7.26, 27.46], [-6.55, 9.12, 26.89], [2.37, 4.01, 26.8], [-5.53, 10.76, 26.16], [1.01, 1.8, 25.52], [-8.13, 6.51, 25.43], [-7.0, 8.35, 24.84], [2.08, 3.51, 24.62], [-5.92, 10.15, 24.23], [3.17, 5.33, 24.04], [0.68, 1.26, 23.39], [-8.48, 5.98, 23.35], [-9.09, 8.78, 22.67], [-6.15, 9.74, 22.12], [-8.03, 10.42, 22.0], [0.19, 0.53, 21.33], [-8.74, 5.55, 21.15], [1.35, 2.31, 20.7], [-7.66, 7.24, 20.48], [-6.66, 8.65, 19.28], [-8.23, 9.88, 20.08], [-1.72, 1.16, 33.05], [-2.53, 3.83, 32.38], [-0.81, 2.7, 32.25], [0.26, 4.53, 32.02], [-1.57, 5.45, 31.46], [1.32, 6.23, 31.51], [-0.47, 7.23, 30.93], [-2.94, 3.19, 30.29], [-1.25, 2.01, 30.38], [-1.9, 4.89, 29.62], [1.02, 5.72, 28.97], [-0.86, 6.56, 28.87], [-3.4, 2.46, 28.22], [-1.55, 1.54, 28.14], [-2.3, 4.25, 27.69], [-0.45, 3.33, 27.46], [0.67, 5.19, 26.89], [-1.24, 5.98, 26.8], [1.69, 6.83, 26.16], [-2.6, 3.76, 25.52], [-0.91, 2.58, 25.43], [0.21, 4.41, 24.83], [-1.55, 5.47, 24.63], [1.29, 6.21, 24.19], [-0.43, 7.28, 24.1], [-3.0, 3.23, 23.43], [-1.28, 2.03, 23.35], [-2.0, 4.84, 22.68], [1.06, 5.73, 21.98], [-0.94, 6.48, 22.09], [-3.48, 2.47, 21.47], [-1.5, 1.68, 21.26], [-2.27, 4.2, 20.67], [-0.4, 3.35, 20.86], [0.58, 5.04, 19.95], [-1.21, 6.0, 19.94]], "largest_force_eV_per_A": 0.064}, "notes_on_the_results": {"warnings": ["The joined cell has rearranged, moving an atom of Si in Ir₄Si₅ by 2.3 Å, and another search could end elsewhere.", "Alone, the slab of Ir₄Si₅ has rearranged, moving an atom of Si by 1.9 Å, much as in the joined cell. Its bare levels are that slab's, and the work is measured against it."]}, "run_times": ["structure search with the learned potential PET-MAD and D3 (180 atoms): 534 s on 16 vCPUs (AMD EPYC).", "r²SCAN+rVV10 relaxation of a slab in our DFT code, 7 runs (72 to 180 atoms): 80 to 955 s each on 16 vCPUs (Intel Xeon).", "r²SCAN+rVV10 single point of a slab in our DFT code, 3 runs (180 atoms): 325 to 398 s each on 60 vCPUs (Intel Xeon).", "r²SCAN+rVV10 single point of a slab in our DFT code, 4 runs (72 to 108 atoms): 114 to 236 s each on 16 vCPUs (Intel Xeon)."]}